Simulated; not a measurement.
{"guest": "Si", "face": "Mo(100)", "about": "Si in place of Mo, from the face inwards. That bears on whether it gathers at the face of a growing film of Mo, or is buried in it.", "method": "Plane-wave PAW DFT in VASP 6.6.1, with its usual datasets at 450 eV. rev-vdW-DF2 made the structures, from the proposals of the learned potential PET-MAD. RPBE, BEEF-vdW and r²SCAN+rVV10 are single points on those, with all lengths scaled to each one's own lattice. The face is an ideal one, in a small cell with no other defect, and energies are electronic unless they say otherwise. The slab is Mo56, 9.3 Å thick with its lowest 16 atoms held, in a cell of 0.79 nm² by 22.9 Å. Its k-mesh is 3×3 for structures and 4×4 shifted for energies, which are extrapolated from a Gaussian smearing of 0.2 eV, and have a dipole correction. The slab's runs have no spin, and each state was tested for a magnet from one start in rev-vdW-DF2. Against rev-vdW-DF2's, lengths are +0.9% in RPBE, +0.6% in BEEF-vdW, +0.0% in r²SCAN+rVV10. The guest is counted from solid Si, and the atom that it replaces from solid Mo.", "search": "One Mo atom was replaced in each of 4 of its planes. At each site, PET-MAD relaxed 32 starts up to 1.5 Å off the site, and DFT the lowest one or two that stayed within 2.4 Å of it and left the other atoms on theirs. Any structure in which whole planes of the film had slid was set aside, even if lower, since these values are for the unfaulted film. The guest may be lower between the atoms, on top of the face, or where a neighbour has filled the site, none of which is sought here, and nor is any barrier.", "known_errors": ["Our check against measurements, mostly quoted ones, had only lone atoms in pure metals, with no halogen and only two on a lattice site. It added the interstitials' zero-point energies. For the deepest H's energy against the enthalpy of solution in the bulk, in 14 cases (H), rev-vdW-DF2 was off by a mean 0.11 eV (24% of their mean size), and by 21% in the changes between them, which met our mark. The first figure is 42% in RPBE, 52% in BEEF-vdW and 23% in r²SCAN+rVV10. For the face's state against the deepest, beside the enthalpy of segregation, in 15 cases (C, S, Si and H), rev-vdW-DF2 was off by a mean 0.29 eV (23% of their mean size), and by 56% in the changes between them, which missed our mark. The first figure is 25% in RPBE, 25% in BEEF-vdW and 30% in r²SCAN+rVV10. Those on a lattice site were off by 0.70 eV (50%) and 0.75 eV (79%), against measurements that we had marked beforehand as weak.", "In random samples, the differences between a case's states and tops moved by a mean 0.01 eV (1% of their mean size) and at most 0.10 eV, in 174 cases, with two more k-points each way in rev-vdW-DF2. Lone atoms' formation energies then moved by a mean 0.01 eV (1% of their mean size) and at most 0.14 eV, in 171 cases. The Bader charges' grid wasn't tested.", "Our DFT code, a second code with its own datasets, differed on the energies between states and tops by a mean 0.02 eV (1% of their mean size) and at most 0.14 eV, in 122 cases, and in r²SCAN+rVV10 by a mean 0.02 eV (1% of their mean size) and at most 0.15 eV, in 122 cases. It didn't repeat the formation energies.", "On lattice sites, a larger slab moved those differences in rev-vdW-DF2 by a mean 0.11 eV (13% of their mean size) and at most 0.53 eV, in 18 cases, and the formation energies by a mean 0.09 eV (5% of their mean size) and at most 0.59 eV, in 20 cases.", "Between the atoms, a larger slab moved those differences in rev-vdW-DF2 by a mean 0.08 eV (4% of their mean size) and at most 0.37 eV, in 9 cases, and the formation energies by a mean 0.05 eV (4% of their mean size) and at most 0.20 eV, in 9 cases.", "With three times the starts, on the same potential, 1 of 119 states and 1 of 15 tops were new or over 0.05 eV lower."], "sites": [{"site_under_the_outermost_atoms_Å": 0.0, "the_guest_lies": "in the site", "formation_energy_eV": {"rev-vdW-DF2": -1.65, "RPBE": -1.56, "BEEF-vdW": -1.58, "r²SCAN+rVV10": -1.69, "range": "0.13 eV, 8% of their mean size", "signs": "agree"}, "energy_over_that_at_4.6_Å_eV": {"rev-vdW-DF2": -1.58, "RPBE": -1.49, "BEEF-vdW": -1.48, "r²SCAN+rVV10": -1.59, "range": "0.11 eV, 7% of their mean size", "signs": "agree"}, "in_rev-vdW-DF2": {"move_off_the_site_Å": 0.24, "height_over_the_clean_face's_outermost_atoms_Å": -0.09, "nearest_neighbours_Å": {"Mo": [2.63, 2.63, 2.63, 2.63, 2.9, 3.13, 3.13, 3.14, 3.14]}, "bader_charge_e": -0.49, "largest_move_of_a_film_atom_Å": 0.24, "it_and_its_neighbours_Å": "Si 0.00 0.00 -0.09; Mo 0.00 -2.26 -1.44; Mo -2.26 0.00 -1.44; Mo 2.26 0.00 -1.44; Mo 0.00 2.26 -1.44; Mo 0.00 0.00 -2.99; Mo -2.21 -2.21 -0.05; Mo 2.21 -2.21 -0.05; Mo -2.22 2.22 -0.04; Mo 2.22 2.22 -0.04"}}, {"site_under_the_outermost_atoms_Å": 1.4, "the_guest_lies": "in the site", "formation_energy_eV": {"rev-vdW-DF2": -0.19, "RPBE": -0.2, "BEEF-vdW": -0.22, "r²SCAN+rVV10": -0.23, "range": "0.04 eV, 19% of their mean size", "signs": "agree"}, "energy_over_that_at_4.6_Å_eV": {"rev-vdW-DF2": -0.12, "RPBE": -0.13, "BEEF-vdW": -0.13, "r²SCAN+rVV10": -0.12, "range": "0.01 eV, 8% of their mean size", "signs": "agree"}, "in_rev-vdW-DF2": {"move_off_the_site_Å": 0.25, "height_over_the_clean_face's_outermost_atoms_Å": -1.59, "nearest_neighbours_Å": {"Mo": [2.46, 2.55, 2.65, 2.65, 2.7, 2.7, 2.78, 2.81, 2.95, 2.95, 2.97]}, "bader_charge_e": -0.29, "largest_move_of_a_film_atom_Å": 0.5, "it_and_its_neighbours_Å": "Si 0.00 0.00 -1.59; Mo 0.00 -1.98 -0.12; Mo 0.00 2.09 -3.05; Mo -2.14 -0.39 -0.07; Mo 2.14 -0.39 -0.07; Mo 2.26 -0.22 -3.05; Mo -2.26 -0.22 -3.05; Mo 0.00 2.28 0.01; Mo 0.00 -2.41 -3.02; Mo 2.20 1.96 -1.43; Mo -2.20 1.96 -1.43; Mo 0.00 -0.20 -4.55"}}, {"site_under_the_outermost_atoms_Å": 3.0, "the_guest_lies": "in the site", "formation_energy_eV": {"rev-vdW-DF2": -0.57, "RPBE": -0.56, "BEEF-vdW": -0.59, "r²SCAN+rVV10": -0.61, "range": "0.05 eV, 9% of their mean size", "signs": "agree"}, "energy_over_that_at_4.6_Å_eV": {"rev-vdW-DF2": -0.5, "RPBE": -0.5, "BEEF-vdW": -0.5, "r²SCAN+rVV10": -0.5, "range": "0.00 eV, 0% of their mean size", "signs": "agree"}, "in_rev-vdW-DF2": {"move_off_the_site_Å": 0.06, "height_over_the_clean_face's_outermost_atoms_Å": -3.09, "nearest_neighbours_Å": {"Mo": [2.69, 2.7, 2.7, 2.71, 2.75, 2.76, 2.77, 2.77, 2.94, 3.06, 3.12, 3.12, 3.15, 3.15]}, "bader_charge_e": -0.37, "largest_move_of_a_film_atom_Å": 0.2, "it_and_its_neighbours_Å": "Si 0.00 0.00 -3.09; Mo 2.22 0.00 -4.61; Mo -0.01 2.23 -4.61; Mo -0.01 -2.23 -4.61; Mo -2.25 0.00 -4.61; Mo -2.22 0.00 -1.47; Mo 2.22 0.00 -1.45; Mo -0.01 2.24 -1.46; Mo -0.01 -2.24 -1.46; Mo 0.06 0.00 -0.14; Mo -0.01 0.00 -6.15; Mo 2.20 2.21 -3.06; Mo 2.20 -2.21 -3.06; Mo -2.23 2.22 -3.04; Mo -2.23 -2.22 -3.04"}}, {"site_under_the_outermost_atoms_Å": 4.6, "the_guest_lies": "in the site", "formation_energy_eV": {"rev-vdW-DF2": -0.06, "RPBE": -0.07, "BEEF-vdW": -0.09, "r²SCAN+rVV10": -0.11, "range": "0.05 eV, of values near zero", "signs": "agree"}, "in_rev-vdW-DF2": {"move_off_the_site_Å": 0.01, "height_over_the_clean_face's_outermost_atoms_Å": -4.6, "nearest_neighbours_Å": {"Mo": [2.71, 2.73, 2.73, 2.74, 2.74, 2.74, 2.74, 2.74, 3.09, 3.12, 3.12, 3.13, 3.13, 3.13]}, "bader_charge_e": -0.42, "largest_move_of_a_film_atom_Å": 0.07, "it_and_its_neighbours_Å": "Si 0.00 0.00 -4.60; Mo -2.22 0.00 -3.04; Mo -0.01 -2.24 -3.04; Mo 0.00 2.24 -3.04; Mo -2.23 0.00 -6.19; Mo 2.25 0.00 -3.04; Mo 0.00 2.23 -6.19; Mo 0.00 -2.23 -6.19; Mo 2.23 0.00 -6.19; Mo 0.02 0.00 -1.51; Mo 2.21 -2.21 -4.61; Mo 2.21 2.21 -4.61; Mo -2.21 2.21 -4.61; Mo -2.21 -2.21 -4.61; Mo 0.00 0.00 -7.73"}}], "run_times": ["rev-vdW-DF2 single points on a crystal at several volumes in VASP, 2 runs (1 to 2 atoms): 353 to 395 s each on 16 vCPUs (AMD EPYC).", "RPBE single points on a crystal at several volumes in VASP, 2 runs (1 to 2 atoms): 23 to 25 s each on 16 vCPUs (AMD EPYC).", "BEEF-vdW single points on a crystal at several volumes in VASP, 2 runs (1 to 2 atoms): 395 to 420 s each on 16 vCPUs (AMD EPYC).", "r²SCAN+rVV10 single points on a crystal at several volumes in VASP, 2 runs (1 to 2 atoms): 94 to 367 s each on 16 vCPUs (AMD EPYC).", "a search with the learned potential PET-MAD, 5 runs (56 atoms): 46 to 83 s each on 16 vCPUs (AMD EPYC, Intel Xeon).", "rev-vdW-DF2 relaxation of a slab in VASP, with the learned potential PET-MAD choosing the steps, 7 runs (56 atoms): 1,466 to 3,651 s each on 16 vCPUs (AMD EPYC, Intel Xeon).", "rev-vdW-DF2 single point on a slab in VASP, with Bader's charges by critic2, 5 runs (56 atoms): 763 to 1,481 s each on 16 vCPUs (AMD EPYC, Intel Xeon).", "RPBE, BEEF-vdW and r²SCAN+rVV10 single points on a slab in VASP, 5 runs (56 atoms): 2,844 to 4,511 s each on 16 vCPUs (AMD EPYC, Intel Xeon).", "rev-vdW-DF2 test for spin in VASP, 5 runs (56 atoms): 3,029 to 9,356 s each on 16 vCPUs (AMD EPYC, Intel Xeon)."]}